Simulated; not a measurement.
{"material": "amorphous Mg₀.₇Hf₀.₃O₁.₁₁N₀.₁₂ on 4H-SiC", "family": "amorphous insulators on GaN and silicon carbide", "design": {"channel": "4H-SiC", "host": "Mg", "guest": "Hf", "share": 0.3, "nitrogen": 0.1}, "what": "one cell of amorphous Mg₀.₇Hf₀.₃O₁.₁₁N₀.₁₂", "formula": "Hf16Mg37N6O60", "method": "Quenched from the melt with the learned potential PET-MAD, which also gave the vibrations, and relaxed with its cell in r²SCAN (our DFT code). The gap with vibrations is from one snapshot, so its difference from the gap at rest is noisy. A gap is at Γ. It passes over one filled level for every 20 anions, and up to as many empty ones that are spread over fewer than ten atoms. The optical permittivity is from r²SCAN in VASP.", "check_against_measurements": {"summary": "Barriers for holes were compared with 18 photoemission values from three groups, mostly of simple oxides on GaN. A change of insulator within one group's values was 0.63 eV off, against 1.03 eV for predicting no change, but among the metal oxides alone it was hardly better than predicting no change. Barriers for electrons failed the same check (1.6 eV off, no better than no change), and oxynitrides, the interface's own dipole and the other properties are unchecked.", "properties": {"barrier for holes": {"bar": "missed, with an error in a change of 0.63 eV, where 0.5 was allowed and predicting no change gives 1.03", "least_change_taken_as_resolved": "0.65 eV"}}, "failed": {"barrier for electrons": "an error in a change of 1.63 eV, against a bar of 0.50 and 1.60 for predicting no change"}}, "known_limit": "Against 12 measured cases on GaN and SiC, ten of this method's conduction edges were within about 0.8 eV, as often high as low. MgO's was about 3 eV too low, and that of an oxide of Al and Ti 1.5 eV too high. So a change in the barrier for electrons between insulators was no better than predicting none.", "caveats": ["By our own rule, a cell is partly crystallised if its cations' strongest Bragg peak is over half a perfect crystal's. Glassy ones have 0.15 to 0.4 of it, and some lie between.", "The hybrid's gaps of these glasses can miss those of real films by about 2 eV either way. Silica's is 9.9 eV against a measured 8.9 (Afanas'ev and Stesmans, 2000), and MgO's barriers on GaN are 2.3 eV for holes and 0.1 for electrons, against a measured 1.2 and 2.8 (Supardan and colleagues, 2019)."], "quench_ps": 14.7, "partly_crystallised": false, "density_g_cm3": 5.405, "optical_permittivity_zz": 3.471, "gap_ev": {"r2scan": 3.506, "hse06": 4.342, "dielectric_dependent_pbe0": 5.39, "dielectric_dependent_pbe0_with_vibrations": 5.075}, "cations": {"Hf": {"anions_around": 5.812, "median_bond_angstrom": 2.092}, "Mg": {"anions_around": 4.622, "median_bond_angstrom": 2.045}}, "largest_force_left_ev_angstrom": 0.043, "structure_from_learned_potential": {"lattice_angstrom": [[11.367, 0.0, 0.0], [0.0, 11.367, 0.0], [0.0, 0.0, 11.367]], "sites_fractional": [["O", 0.1563, 0.1565, 0.1732], ["O", 0.4465, 0.6009, 0.4197], ["O", 0.6347, 0.5602, 0.9211], ["O", 0.6112, 0.7843, 0.3807], ["O", 0.8564, 0.2933, 0.5288], ["O", 0.7412, 0.9967, 0.4707], ["O", 0.1837, 0.9585, 0.6016], ["Mg", 0.6546, 0.5791, 0.7415], ["Mg", 0.2806, 0.2135, 0.5927], ["Mg", 0.5201, 0.6356, 0.0177], ["O", 0.8844, 0.5751, 0.3539], ["N", 0.4283, 0.4874, 0.0696], ["O", 0.3677, 0.1773, 0.0055], ["N", 0.1013, 0.3035, 0.6322], ["Mg", 0.1268, 0.8662, 0.7312], ["O", 0.4051, 0.0764, 0.5983], ["Mg", 0.7521, 0.6177, 0.2475], ["Mg", 0.8212, 0.0569, 0.3318], ["Mg", 0.4346, 0.2227, 0.4268], ["Mg", 0.9821, 0.1971, 0.2146], ["O", 0.7349, 0.4437, 0.2119], ["Mg", 0.6932, 0.3202, 0.5804], ["Mg", 0.351, 0.9938, 0.4026], ["Hf", 0.7938, 0.6163, 0.9668], ["Mg", 0.3946, 0.0332, 0.0999], ["Mg", 0.2006, 0.2696, 0.2978], ["Hf", 0.1101, 0.9805, 0.1765], ["Mg", 0.0589, 0.6958, 0.0568], ["O", 0.5935, 0.3051, 0.0921], ["Hf", 0.8906, 0.8421, 0.8133], ["Hf", 0.1895, 0.3771, 0.7936], ["Mg", 0.4512, 0.3537, 0.7143], ["Mg", 0.0586, 0.1301, 0.7151], ["O", 0.9833, 0.0805, 0.5627], ["Mg", 0.0128, 0.2371, 0.4871], ["Mg", 0.7902, 0.8419, 0.5376], ["Hf", 0.778, 0.3156, 0.0862], ["O", 0.5012, 0.3389, 0.3174], ["O", 0.7942, 0.2186, 0.2494], ["N", 0.5395, 0.8673, 0.6626], ["Mg", 0.2794, 0.818, 0.2191], ["O", 0.0145, 0.4369, 0.8302], ["Hf", 0.0654, 0.9609, 0.4628], ["N", 0.2504, 0.9245, 0.0745], ["O", 0.9954, 0.0574, 0.3239], ["Hf", 0.5938, 0.9429, 0.2927], ["O", 0.2748, 0.7718, 0.7593], ["O", 0.1954, 0.9263, 0.3342], ["O", 0.587, 0.0345, 0.8728], ["Mg", 0.6743, 0.187, 0.8161], ["Mg", 0.5809, 0.1931, 0.2366], ["O", 0.9568, 0.6888, 0.9143], ["Hf", 0.9123, 0.3646, 0.6988], ["Hf", 0.3163, 0.8256, 0.9321], ["O", 0.7414, 0.7272, 0.8233], ["O", 0.9689, 0.0229, 0.0807], ["O", 0.2373, 0.4332, 0.2618], ["O", 0.4344, 0.8784, 0.2467], ["Mg", 0.0508, 0.4823, 0.2901], ["O", 0.7525, 0.9572, 0.2097], ["O", 0.999, 0.7657, 0.6998], ["Mg", 0.0265, 0.6062, 0.7583], ["Mg", 0.5814, 0.0456, 0.5514], ["O", 0.8062, 0.7058, 0.1116], ["O", 0.3101, 0.2442, 0.7626], ["O", 0.3827, 0.833, 0.4959], ["O", 0.9541, 0.2624, 0.0592], ["Mg", 0.8152, 0.0893, 0.6161], ["Hf", 0.9371, 0.1186, 0.9328], ["Mg", 0.3375, 0.606, 0.7334], ["O", 0.0289, 0.8085, 0.1884], ["O", 0.4978, 0.5953, 0.6583], ["O", 0.7629, 0.1751, 0.9713], ["O", 0.5564, 0.0516, 0.1405], ["Mg", 0.2841, 0.5694, 0.3652], ["O", 0.0127, 0.9772, 0.8201], ["Hf", 0.6231, 0.8738, 0.8146], ["O", 0.7793, 0.9255, 0.7031], ["Mg", 0.8087, 0.5612, 0.5164], ["O", 0.2687, 0.1716, 0.4201], ["O", 0.227, 0.6784, 0.994], ["Mg", 0.8651, 0.871, 0.1154], ["O", 0.6838, 0.4445, 0.4622], ["O", 0.8803, 0.1882, 0.765], ["O", 0.0645, 0.5383, 0.125], ["Mg", 0.424, 0.1226, 0.8392], ["O", 0.0245, 0.3178, 0.3336], ["Mg", 0.514, 0.4549, 0.4666], ["O", 0.4891, 0.7884, 0.9363], ["O", 0.8463, 0.4531, 0.9994], ["Hf", 0.2522, 0.5237, 0.1034], ["O", 0.6605, 0.1669, 0.6439], ["Mg", 0.1967, 0.206, 0.0125], ["O", 0.4294, 0.3357, 0.5522], ["O", 0.9448, 0.5231, 0.6184], ["N", 0.2168, 0.3833, 0.9838], ["O", 0.7985, 0.9245, 0.952], ["O", 0.5854, 0.6252, 0.1849], ["O", 0.7106, 0.6878, 0.5769], ["O", 0.1836, 0.5371, 0.7], ["Mg", 0.0212, 0.4158, 0.0029], ["Hf", 0.4124, 0.3481, 0.9597], ["Mg", 0.6816, 0.0315, 0.03], ["Hf", 0.553, 0.4473, 0.192], ["O", 0.7434, 0.4229, 0.7137], ["Hf", 0.5347, 0.7268, 0.5381], ["O", 0.1221, 0.5873, 0.4135], ["N", 0.5248, 0.0813, 0.3782], ["Mg", 0.1018, 0.4916, 0.556], ["O", 0.5298, 0.2768, 0.8429], ["O", 0.365, 0.4573, 0.8187], ["Mg", 0.4768, 0.7086, 0.2858], ["Mg", 0.8089, 0.3681, 0.3606], ["Hf", 0.3625, 0.9172, 0.654], ["O", 0.3144, 0.6577, 0.2234], ["O", 0.0909, 0.1899, 0.8783], ["Mg", 0.0021, 0.7064, 0.3528], ["O", 0.9523, 0.8328, 0.4561], ["O", 0.3361, 0.9733, 0.8298]]}, "structure_after_r2scan": {"lattice_angstrom": [[11.453, 0.121, 0.173], [0.121, 11.132, 0.236], [0.173, 0.236, 11.573]], "sites_fractional": [["O", 0.1581, 0.1562, 0.1714], ["O", 0.4352, 0.598, 0.4263], ["O", 0.6357, 0.5562, 0.9291], ["O", 0.6153, 0.7579, 0.3707], ["O", 0.8614, 0.3101, 0.5268], ["O", 0.7602, 0.9881, 0.4971], ["O", 0.1871, 0.9567, 0.5981], ["Mg", 0.651, 0.5652, 0.7519], ["Mg", 0.2783, 0.2196, 0.5871], ["Mg", 0.5108, 0.6338, 0.0149], ["O", 0.8784, 0.5715, 0.3522], ["N", 0.4237, 0.4779, 0.0637], ["O", 0.3715, 0.1743, 0.9973], ["N", 0.0977, 0.3076, 0.6293], ["Mg", 0.1174, 0.8581, 0.7215], ["O", 0.4111, 0.0837, 0.5916], ["Mg", 0.7331, 0.6294, 0.2593], ["Mg", 0.8242, 0.0496, 0.3513], ["Mg", 0.4404, 0.2062, 0.4342], ["Mg", 0.9812, 0.1944, 0.2161], ["O", 0.7305, 0.4505, 0.208], ["Mg", 0.6989, 0.3245, 0.5771], ["Mg", 0.3556, 0.9778, 0.3914], ["Hf", 0.785, 0.6246, 0.9838], ["Mg", 0.4059, 0.0282, 0.0944], ["Mg", 0.2012, 0.2598, 0.2948], ["Hf", 0.1139, 0.9792, 0.1785], ["Mg", 0.0538, 0.696, 0.058], ["O", 0.6051, 0.2955, 0.0974], ["Hf", 0.8866, 0.8522, 0.8315], ["Hf", 0.183, 0.3776, 0.7913], ["Mg", 0.4417, 0.3675, 0.7007], ["Mg", 0.0597, 0.1258, 0.7157], ["O", 0.9881, 0.0794, 0.5633], ["Mg", 0.0129, 0.241, 0.4879], ["Mg", 0.8204, 0.8328, 0.5711], ["Hf", 0.7835, 0.3202, 0.0889], ["O", 0.5076, 0.3317, 0.3173], ["O", 0.7957, 0.2192, 0.2541], ["N", 0.5402, 0.8645, 0.6592], ["Mg", 0.282, 0.8126, 0.2113], ["O", 0.0067, 0.4354, 0.8278], ["Hf", 0.0724, 0.9591, 0.4612], ["N", 0.2548, 0.9293, 0.0716], ["O", 0.9976, 0.0518, 0.3253], ["Hf", 0.5976, 0.9293, 0.286], ["O", 0.2679, 0.7774, 0.7607], ["O", 0.1991, 0.9174, 0.3316], ["O", 0.5862, 0.0415, 0.8668], ["Mg", 0.681, 0.2235, 0.8042], ["Mg", 0.6013, 0.1838, 0.242], ["O", 0.9499, 0.692, 0.9218], ["Hf", 0.9154, 0.3626, 0.697], ["Hf", 0.3103, 0.8326, 0.9276], ["O", 0.7351, 0.742, 0.8478], ["O", 0.9769, 0.0276, 0.0862], ["O", 0.2365, 0.4269, 0.2603], ["O", 0.4314, 0.8759, 0.2486], ["Mg", 0.0535, 0.4785, 0.2895], ["O", 0.7641, 0.9492, 0.2377], ["O", 0.9757, 0.7743, 0.6994], ["Mg", 0.0101, 0.608, 0.7563], ["Mg", 0.5959, 0.0367, 0.5532], ["O", 0.7985, 0.717, 0.1217], ["O", 0.3064, 0.2474, 0.7544], ["O", 0.3916, 0.8332, 0.5004], ["O", 0.9548, 0.2613, 0.0604], ["Mg", 0.8188, 0.0856, 0.6261], ["Hf", 0.937, 0.1211, 0.9369], ["Mg", 0.3262, 0.6133, 0.7239], ["O", 0.0298, 0.8052, 0.1892], ["O", 0.4979, 0.5879, 0.6626], ["O", 0.767, 0.1955, 0.9608], ["O", 0.5681, 0.0428, 0.1374], ["Mg", 0.2814, 0.5589, 0.3625], ["O", 0.0205, 0.9735, 0.823], ["Hf", 0.6132, 0.8777, 0.8096], ["O", 0.7743, 0.9313, 0.7216], ["Mg", 0.8061, 0.5619, 0.5139], ["O", 0.2735, 0.161, 0.4161], ["O", 0.2222, 0.6828, 0.9983], ["Mg", 0.8683, 0.8812, 0.1256], ["O", 0.6785, 0.4522, 0.461], ["O", 0.8856, 0.1842, 0.7614], ["O", 0.0636, 0.5331, 0.1251], ["Mg", 0.4294, 0.1298, 0.8292], ["O", 0.0249, 0.3117, 0.3305], ["Mg", 0.5106, 0.4462, 0.4522], ["O", 0.4801, 0.7899, 0.9342], ["O", 0.852, 0.4617, 0.0032], ["Hf", 0.2492, 0.5216, 0.1032], ["O", 0.6626, 0.1696, 0.6404], ["Mg", 0.198, 0.1973, 0.0077], ["O", 0.4157, 0.3365, 0.5433], ["O", 0.9362, 0.5305, 0.6201], ["N", 0.2122, 0.3827, 0.9796], ["O", 0.8163, 0.9523, 0.9645], ["O", 0.574, 0.6222, 0.1763], ["O", 0.7137, 0.6873, 0.5889], ["O", 0.1717, 0.547, 0.6956], ["Mg", 0.0233, 0.4177, 0.0013], ["Hf", 0.4007, 0.3519, 0.9482], ["Mg", 0.6752, 0.0529, 0.0072], ["Hf", 0.5501, 0.4389, 0.1824], ["O", 0.7382, 0.4043, 0.7221], ["Hf", 0.5403, 0.7207, 0.5397], ["O", 0.118, 0.5833, 0.4073], ["N", 0.5419, 0.0668, 0.3789], ["Mg", 0.0953, 0.4999, 0.5566], ["O", 0.5234, 0.2898, 0.8299], ["O", 0.3502, 0.4629, 0.8096], ["Mg", 0.4721, 0.6994, 0.2883], ["Mg", 0.8103, 0.3811, 0.3556], ["Hf", 0.3629, 0.9242, 0.6507], ["O", 0.3177, 0.6488, 0.2192], ["O", 0.0911, 0.1923, 0.8753], ["Mg", 0.9972, 0.7065, 0.348], ["O", 0.9671, 0.8262, 0.4625], ["O", 0.3465, 0.9783, 0.8214]]}, "run_times": ["r²SCAN and HSE06 on the channel's crystal in our DFT code (8 atoms): 8 s on 16 vCPUs (Intel Xeon).", "melt, quench and vibrations of the glass with PET-MAD, 6 runs (119 atoms): 2,319 to 2,494 s each on 4 vCPUs (AMD EPYC).", "r²SCAN relaxation of the glass in our DFT code, 6 runs (119 atoms): 275 to 1,080 s each on 16 vCPUs (Intel Xeon).", "levels of the glass in our DFT code, once with HSE06 and twice with dielectric-dependent PBE0, 6 runs (119 atoms): 755 to 1,123 s each on 16 vCPUs (Intel Xeon).", "melt and quench of the insulator on the channel with PET-MAD, 10 runs (291 atoms): 628 to 1,644 s each on 16 vCPUs (AMD EPYC, Intel Xeon).", "r²SCAN relaxation of the stack in our DFT code, 10 runs (387 atoms): 293 to 510 s each on 16 vCPUs (Intel Xeon)."]}